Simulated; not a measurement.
{"formula": "Ba2Pd6As3", "space_group": "P-62m", "property": "relaxed structure and formation energy", "method": {"name": "r²SCAN", "program": "dft", "known_error": "On compounds other than oxides and halides in our tests, it missed measured formation enthalpies by 0.06 eV per atom and volumes by 1.6% on average. Its competing phases and elements may have used any of our builds. Put on one zero, their energies agreed within 0.13 meV per atom in nine of ten, but about one magnetic run in fifty ended in another state."}, "notes": ["A learned potential took the relaxation's first steps, and DFT finished it. No distortion of lower symmetry was looked for, except any that an order of spins or orbitals brings, so the crystal may be unstable against one.", "The hull is built from a list of measured and predicted phases of these elements, in the same method. Most of those were relaxed by a learned potential and then loosely by DFT, which in a few left the potential's cell as it was.", "In our tests the cohesive energies of 22 transition metals missed by 0.4 eV per atom on average, and a compound carries its elements' errors in proportion.", "The states at the Fermi level are averaged over about 0.1 eV.", "A label such as Pd1 counts that element's sites, in the structure's order.", "The formation energy is relative to bcc Ba, fcc Pd (ferromagnetic in r²SCAN, unlike the real metal; the moments lower that metal by about 10 meV per Pd atom) and black As (not its usual form).", "Our list of phases has no other structure of this formula, so none was compared."], "structure": {"cell": {"a": 7.658, "c": 4.494}, "sites": [["Ba", "2c", "1/3", "2/3", 0], ["Pd", "3f", 0.2034, 0, 0], ["Pd", "3g", 0.7121, 0, 0.5], ["As", "3g", 0.3544, 0, 0.5]], "relaxed_in": "r²SCAN", "before_relaxation": {"source": "a calculated one from the Alexandria database", "space_group": "P-62m", "cell": {"a": 7.738, "c": 4.517}, "sites": [["Ba", "2c", "1/3", "2/3", 0], ["Pd", "3f", 0.2034, 0, 0], ["Pd", "3g", 0.7104, 0, 0.5], ["As", "3g", 0.3542, 0, 0.5]]}}, "values": {"formation_energy_eV_per_atom": -0.719, "energy_above_hull_meV_per_atom": 52, "cohesive_energy_eV_per_atom": 4.11, "band_gap_eV": 0.0, "states_at_fermi_level_per_eV_per_atom": 0.24, "unenhanced_sommerfeld_coefficient_mJ_per_K2_per_mol_of_atoms": 0.56, "density_g_per_cm3": 8.28, "volume_Å3_per_atom": 20.75, "magnetic_order": "none", "dimensions_of_bonding": 3, "is_polar": false, "nearest_neighbours_Å": {"Pd–As": 2.5, "Ba–Pd": 3.17}, "neighbours": {"Ba": "9 Pd (3 at 3.17 and 6 at 3.55 Å) and 6 As at 3.34 Å [BaAs₆ trigonal prism]", "Pd1": "2 As at 2.53 Å, 6 Pd (2 at 2.70 and 4 at 2.98 Å) and 2 Ba at 3.17 Å", "Pd2": "3 As (2 at 2.50 and 1 at 2.74 Å), 4 Pd at 2.98 Å and 4 Ba at 3.55 Å", "As": "5 Pd (2 at 2.50, 2 at 2.53 and 1 at 2.74 Å) and 4 Ba at 3.34 Å"}, "lowest_mixture_of_other_formulas": [{"formula": "BaPd3As", "space_group": "I4_1md", "share_of_atoms": 0.483, "formation_energy_eV_per_atom": -0.769, "structure_is_by_analogy": true}, {"formula": "BaPd5As3", "space_group": "Cmcm", "share_of_atoms": 0.358, "formation_energy_eV_per_atom": -0.675, "structure_is_from": "Alexandria"}, {"formula": "Ba4Pd5As5", "space_group": "Cmcm", "share_of_atoms": 0.159, "formation_energy_eV_per_atom": -0.997, "structure_is_by_analogy": true}], "energy_above_that_mixture_meV_per_atom": 52}, "notes_on_the_results": {"notes": ["Through its 6 As, Ba shares faces with 2 Ba, edges with 3 Ba and 9 Pd, and corners with 6 Ba (Ba–As–Ba 141°) and 12 Pd. Through its 2 As, Pd1 shares edges with 2 Ba, and corners with 4 Ba and 8 Pd (Pd–As–Pd 73 to 126°). Through its 3 As, Pd2 shares edges with 4 Ba, and corners with 4 Ba and 12 Pd (Pd–As–Pd 73 to 130°).", "The relaxed crystal is itself among the listed phases, one from Alexandria.", "No lower state came from starting with parallel spins."]}, "run_times": {"relaxation_and_ground_state": ["The learned potential PET-MAD, first guess at the structure, which DFT may not use (11 atoms): 13 s on 4 vCPUs (AMD EPYC).", "r²SCAN single point, 5 runs (11 atoms): from 11 s (45 k-points, spin-polarised) to 26 s (539 k-points) on 4 vCPUs (AMD EPYC), summing to 95 s.", "r²SCAN relaxation (11 atoms, 225 k-points, 6 steps): 13 s on 16 vCPUs (AMD EPYC).", "r²SCAN single point with band energies (11 atoms, 225 k-points, bands at 116 k-points): 17 s on 16 vCPUs (AMD EPYC).", "Together these used 15 vCPU-minutes."]}}